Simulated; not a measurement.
{"formula": "Rb2ZrTe3", "space_group": "P2_1/c", "property": "band gap under pressure", "method": {"name": "r²SCAN+rVV10, from cells of slightly less and more volume with the shape and atoms relaxed, at 0 K", "program": "dft", "known_error": "In our tests of r²SCAN on nine mostly stiff crystals without moments, the gap's dE/d ln V was on average 1.0 eV from the measured one and its dE/dP 7 meV per GPa, though a soft crystal's error per GPa can be many times that."}, "notes": ["The slopes leave out spin–orbit coupling, which can change them.", "The remaining notes are on the crystal's structure and ground state.", "Without spin–orbit coupling, a narrow gap in r²SCAN+rVV10 of a compound of Sb, Te, Hg or Tl can be too wide as well as too narrow."], "caution": "Some of these results are doubtful; see the notes after them.", "structure": {"cell": {"a": 9.951, "b": 14.031, "c": 6.978, "beta": 110.76}, "sites": [["Rb", "4e", 0.0955, 0.1289, 0.1327], ["Rb", "4e", 0.346, 0.0578, 0.6897], ["Zr", "4e", 0.2929, 0.7461, 0.3072], ["Te", "4e", 0.0865, 0.647, -0.032], ["Te", "4e", 0.2746, 0.5848, 0.5714], ["Te", "4e", 0.4775, 0.1808, 0.3074]], "relaxed_in": "r²SCAN+rVV10", "starting_structure": "a calculated one from the Materials Project"}, "values": {"gap_slope_with_pressure_meV_per_GPa": -70.3, "gap_slope_with_log_volume_eV": 1.02, "least_direct_gap_slope_with_log_volume_eV": 0.87, "hydrostatic_bulk_modulus_GPa": 14.5}, "ground_state": {"method": "r²SCAN+rVV10", "program": "dft", "energy_above_hull_meV_per_atom": 0, "band_gap_eV": 0.52, "band_gap_with_spin_orbit_eV": 0.45, "magnetic_order": "none"}, "notes_on_the_results": {"notes": ["With 2% less and more volume (steps of 0.02 in ln V), and the shape and atoms relaxed, the pressure changes by +0.32 and −0.26 GPa, which is a bulk modulus of 14.5 GPa. Each 1% of volume changes a by −0.11%, b by 0.61% and c by 0.20%, and the angles too.", "The r²SCAN+rVV10 gap changes by −22 meV when squeezed and by +19 meV when stretched, so dE/d ln V is 1.02 eV and dE/dP is −70.3 meV per GPa.", "The least direct gap changes by −19 meV when squeezed and by +16 meV when stretched, so its dE/d ln V is 0.87 eV and its dE/dP is −60.2 meV per GPa.", "A slope of under 1 eV in the volume is within the method's error, so even its sign is unsure.", "The remaining notes are on the crystal's structure and ground state.", "Learned potentials relaxed some other structures of this formula and put them higher, and DFT didn't calculate them, so one may still be lower."]}, "run_times": {"this_property": ["r²SCAN+rVV10 relaxation in a fixed cell, 7 runs (24 atoms, 48 k-points): from 32 s (3 steps) to 2.9 min (6 steps) on 16 vCPUs, summing to 11 min.", "r²SCAN+rVV10 single point with band energies, 3 runs (24 atoms, bands at 23 k-points): from 35 s (36 k-points) to 50 s (40 k-points) on 16 vCPUs (Intel Xeon), summing to 2.2 min.", "Together these used 3.5 vCPU-hours."]}}